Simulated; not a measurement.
{"formula": "BaFeO3", "space_group": "P6_3/mmc", "property": "Bader charges", "method": {"name": "r²SCAN+U (U = 2.5 eV on Fe), with Bader's analysis of the density", "program": "our DFT code", "known_error": "In our tests on over 100 crystals, our DFT code's and VASP's mean charges of an element differed by 0.01 e in the median, and by about 0.3 e at most, in perchlorates, where our DFT code's match a calculation with all the electrons."}, "notes": ["Sites are numbered by element in the order of the structure's list, and are given only where an element's atoms differ by 0.05 e or more.", "A Bader charge is not an oxidation state: in a salt it's usually smaller, and in an alloy it also counts how the atoms share the space.", "Our own script averages the atoms' charges, and gives any maximum of the density on a bond between two like atoms of a non-metal or metalloid to those atoms.", "Electrons between the atoms, as in an electride, count as an atom's unless the density has a maximum there.", "The remaining notes are on the crystal's structure and ground state.", "r²SCAN+U can choose the wrong magnetic order, or give one to a crystal that really has none."], "caution": "The crystal's structure or ground state is in some doubt; see the notes after the results.", "structure": {"cell": {"a": 5.665, "c": 13.858}, "sites": [["Ba", "2b", 0, 0, 0.25], ["Ba", "4f", "1/3", "2/3", 0.0903], ["Fe", "2a", 0, 0, 0], ["Fe", "4f", "1/3", "2/3", 0.6554], ["O", "6h", 0.5188, 0.0376, 0.25], ["O", "12k", 0.1685, 0.337, 0.5815]], "relaxed_in": "r²SCAN+U (U = 2.5 eV on Fe)", "starting_structure": "a calculated one from the Materials Project"}, "values": {"mean_charges_e": {"Ba": 1.6, "Fe": 1.93, "O": -1.18}, "charges_of_unlike_sites_e": {"O1": -1.13, "O2": -1.2}, "mean_basin_volumes_Å3": {"Ba": 20.9, "Fe": 6.9, "O": 12.1}}, "ground_state": {"method": "r²SCAN+U", "program": "our DFT code", "energy_above_hull_meV_per_atom": 21, "magnetic_order": "antiferromagnetic", "kind_of_order_is_decided_in_this_method": false}, "notes_on_the_results": {"notes": ["The remaining notes are on the crystal's structure and ground state.", "The crystal lies 21 meV per atom above another structure of this formula, in space group R3m.", "The magnetic order is undecided, since the lowest states are too close to rank with confidence.", "The Fe ions lie on a symmetry axis and, by a rough count from the net moment, may have their d level partly filled, and no run started from a Jahn–Teller distortion that alternates from ion to ion. So r²SCAN+U could have missed a gap that needs such a distortion, or an order of the orbitals or charges.", "The crystal comes out as a metal with its U, which suits insulators: a U favours moments, and an order of charges or orbitals that would open a gap can be missed."]}, "run_times": {"this_property": ["Our DFT code, r²SCAN+U single point with Bader charges (30 atoms, 324 k-points, spin-polarised): 54 s on 16 vCPUs (AMD EPYC)."]}}